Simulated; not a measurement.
{"formula": "Li2PoBr6", "space_group": "P-31m", "property": "refractive index and optical absorption", "method": {"name": "r²SCAN with spin–orbit coupling, by independent particles, with the shift that would give HSE06's gap without the coupling, and without excitons, local fields or phonons", "program": "dft", "known_error": "In our tests it missed 15 measured gaps of compounds of Tl, Pb or Bi by 0.4 eV on average, mostly too low, and eight refractive indices were 4% too high."}, "notes": ["Each transition is smeared by 0.1 eV, which limits how well an onset is placed.", "Local fields would lower the index and the absorption most for light polarised perpendicular to its layers. In our tests on four layered semiconductors, that index less the one within the layers was 0.2 to 0.6 too high, so a large birefringence may be half the real one, and a small one many times too small or of the wrong sign.", "The remaining notes are on the crystal's structure and ground state.", "Nearly all the compounds of Po from which the hull is built are copies of like elements' compounds, so a missing competing phase is likelier than usual.", "Without spin–orbit coupling, the gap in r²SCAN+rVV10 of a compound of Pb, Bi or Po can be far wider than the real one, as it is in PbTe and Bi₂Te₃.", "With spin–orbit coupling a gap in r²SCAN+rVV10 is usually too narrow, so it needn't be nearer the real one than the gap without."], "structure": {"cell": {"a": 6.79, "c": 6.302}, "sites": [["Li", "2c", "1/3", "2/3", 0], ["Po", "1a", 0, 0, 0], ["Br", "6k", 0.3385, 0, 0.2473]], "relaxed_in": "r²SCAN+rVV10", "starting_structure": "a calculated one, made by putting other elements into a structure from the Materials Project or the Crystallography Open Database, with its cell estimated from like compounds, by learned potentials and a fit to DFT's volumes"}, "values": {"refractive_index_at_long_wavelengths": 2.34, "electronic_permittivity": 5.49, "refractive_index_at_589_nm": 2.78, "refractive_index_at_589_nm_by_polarisation": {"across c": 2.82, "along c": 2.7}, "birefringence_at_long_wavelengths": 0.084, "birefringence_at_589_nm": 0.126, "abbe_number": null, "onset_of_direct_absorption_at_1_per_μm_eV": 2.21, "onset_above_band_gap_eV": 0.0, "onset_of_direct_absorption_at_10_per_μm_eV": 2.47, "direct_absorption_at_589_nm_per_μm": 0, "efficiency_of_an_ideal_solar_cell_0.5_μm_thick_by_direct_absorption_percent": 17.8}, "ground_state": {"method": "r²SCAN+rVV10", "program": "dft", "energy_above_hull_meV_per_atom": 0, "magnetic_order": "none"}, "notes_on_the_results": {"notes": ["Every transition is moved up by 0.39 eV, which without the coupling would make the least direct gap 3.48 eV, as in HSE06. The coupling narrows r²SCAN's least direct gap by 1.26 eV, to 1.82 eV, which the shift makes 2.21 eV. The band gap is taken as 2.21 eV too, since the change in r²SCAN's would leave the one in HSE06 at 2.22 eV, above that direct gap.", "Up to 9 eV, the mean ε₂, smoothed by 0.1 eV, has peaks of 6.5 at 2.7 eV, 5.5 at 3.5 eV, 5.2 at 4.6 eV and 6.3 at 5.3 eV.", "The mean index rises by 0.7100 from 656 to 486 nm, for an Abbe number of 2.5, which doesn't count, since the crystal absorbs at or near those wavelengths.", "Sunlight (AM1.5G) offers 10.4 mA/cm² above the band gap of 2.21 eV, of which a film 500 nm thick on a mirror, with no reflection at its front, absorbs 10.1. With only the radiative loss of a perfect absorber with that gap, a film's efficiency would be 17.8%.", "Without the coupling, by the same functional and shift, absorption would reach 1 per μm at 3.48 eV, which is at its band gap of 3.48 eV; the index at 589 nm would be 2.41; the Abbe number would be 9.3; a film's efficiency would be 1.4%."]}, "run_times": {"this_property": ["r²SCAN single point, 2 runs (9 atoms): 6 s (4×4×4 k-mesh) and 8 s (150 k-points) on 4 vCPUs (Intel Xeon).", "r²SCAN single point with band energies, 4 runs (9 atoms, 4×4×4 k-mesh): from 6 s (bands at 21 k-points) to 12 s (bands at 32 k-points) on 4 vCPUs, summing to 39 s.", "HSE06 single point with band energies (9 atoms, 3×3×3 k-mesh, bands at 5 k-points): 18 s on 16 vCPUs (AMD EPYC).", "r²SCAN+SOC single point with band energies (9 atoms, 4×4×4 k-mesh, with a search for the band edges over many further k-points): 51 s on 16 vCPUs (AMD EPYC).", "r²SCAN+SOC single point with independent-particle optics (9 atoms, 96 k-points, 6,144-point k-mesh for the optics, 92 empty bands): 20 min on 32 vCPUs (Intel Xeon).", "r²SCAN single point with independent-particle optics (9 atoms, 96 k-points, 6,144-point k-mesh for the optics, 46 empty bands): 85 s on 16 vCPUs (AMD EPYC).", "r²SCAN single point with independent-particle optics (9 atoms, 80 k-points, 46 empty bands, k·p interpolation between the k-points): 2.4 min on 4 vCPUs (Intel Xeon).", "Together these used 11 vCPU-hours."]}}